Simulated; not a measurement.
{"formula": "Mg2SnO4", "space_group": "Imma", "property": "vacancy", "of": {"defect": "Sn vacancy", "charge": 0}, "method": {"name": "r²SCAN supercell, relaxed in a fixed cell", "program": "dft", "known_error": "In 25 pure metals the vacancy's energy was 0.3 eV from the measured one on average and up to 1.1 eV off, and five vacancies other than O's in compounds with a gap were 0.2 to 1.1 eV too low; no alloy or metallic compound was checked, and of magnetic compounds only two oxides, whose O vacancies were 0.3 and 0.9 eV too high."}, "notes": ["It is in a supercell of 84 atoms that repeats every 10.5 Å.", "In the compound the chemical potential of Sn is at most its element's, and wherever it is lower, the vacancy costs less by as much.", "Only the neutral defect was calculated, though in a crystal with a gap a charged one may cost less.", "The values leave out spin–orbit coupling.", "The remaining notes are on the crystal's structure and ground state.", "The gap in r²SCAN is typically 20 to 30% too narrow, by our tests."], "caution": "Some of these results are doubtful; see the notes after them.", "values": {"formation_energy_with_its_atom_put_in_its_element_eV": 10.94, "the_same_with_no_atom_moved_eV": 12.14, "element_as": "grey Sn (space group Fd-3m)", "change_of_net_moment_muB": 0.0}, "structure": {"cell": {"a": 6.046, "b": 6.216, "c": 8.596}, "sites": [["Mg", "4c", 0.25, 0.25, 0.25], ["Mg", "4e", 0, 0.25, 0.6371], ["Sn", "4a", 0, 0, 0], ["O", "8h", 0, 0.0181, 0.2357], ["O", "8i", 0.2334, 0.25, 0.0037]], "relaxed_in": "r²SCAN", "starting_structure": "a calculated one from the Materials Project"}, "ground_state": {"method": "r²SCAN", "program": "dft", "energy_above_hull_meV_per_atom": 10, "magnetic_order": "none"}, "notes_on_the_results": {"notes": ["Those differ slightly, which adds to the error of any difference between the runs, and can by itself fail a check.", "Relaxing moves the nearest atoms: 6 O by between 0.23 Å inwards and 0.27 Å outwards. That counts only the distance from the site, and the whole move is up to 1.04 Å. The distances that shorten by 0.4 Å or more, to under 3.6 Å, are 1 O–O from 3.00 to 1.33 Å, 1 Mg–O from 3.55 to 2.78 Å, 1 Mg–O from 3.45 to 2.94 Å, 1 O–Sn from 3.80 to 3.04 Å, 1 Mg–O from 3.80 to 3.22 Å and 1 O–O from 3.33 to 2.88 Å.", "Some of its spins oppose each other, with up to 0.7 μB on one atom. The crystal's gap in r²SCAN is 3.46 eV, and the vacancy leaves 4.0 electrons in it, about 0.4 eV above the valence band, and 2.0 empty states in it, about 1.2 eV above the valence band. Further filled levels lie up to about 0.1 eV above the valence band.", "Many real oxides, nitrides and halides trap a hole on one or two anions beside a cation's vacancy, and a functional without exact exchange tends to spread it. So such a vacancy's empty levels may lie much deeper in the gap, and nothing here shows that it is a shallow acceptor.", "A learned potential (PET-OMat) gave DFT its first guess. It also pushed the atoms around this vacancy to look for other minima, and the lowest that it reached in that way led DFT to the form that counts. Such a search can miss a still lower one. Eight further starting structures for DFT had a new bond or two between the vacancy's anions, or one anion moved into the empty site. Those gave no clearly lower form. Also relaxed: the same site from its first guess, 0.30 eV higher (its largest move is O's 0.27 Å); the same site from a starting structure with bonded anions, 0.73 eV higher (its largest move is O's 1.77 Å, its shortest new contact is O–O at 1.43 Å and its highest filled level lies about 1.8 eV above the valence band); the same site from a starting structure with bonded anions, 0.81 eV higher (its largest move is O's 1.91 Å, its shortest new contact is O–O at 1.45 Å and its highest filled level lies about 1.7 eV above the valence band); the same site from a starting structure with bonded anions, 0.98 eV higher; the same site from a starting structure with bonded anions, 3.21 eV higher; the same site from a starting structure with bonded anions, 4.44 eV higher.", "The remaining notes are on the crystal's structure and ground state.", "The crystal lies 10 meV per atom above another structure of this formula, one from Alexandria in space group P4_122."]}, "run_times": {"this_property": ["The learned potential PET-OMat, relaxations of a supercell with a vacancy (83 atoms, 1 defect position): 69 s on 16 vCPUs (AMD EPYC).", "r²SCAN relaxation in a fixed cell, 16 runs (6 k-points): from 12 s (83 atoms, 5 steps) to 84 s (83 atoms, 16 steps) on 16 vCPUs (AMD EPYC), summing to 14 min.", "r²SCAN single point, 20 runs (83 atoms, spin-polarised): from 14 s (6 k-points) to 1.9 min (3×3×3 k-mesh) on 16 vCPUs (AMD EPYC), summing to 12 min.", "r²SCAN single point, 2 runs (14 atoms): 6 s (36 k-points) and 14 s (162 k-points) on 4 vCPUs (AMD EPYC).", "r²SCAN single point, 2 runs (83 atoms, 6 k-points, spin-polarised): 1.7 to 2.2 min each on 16 vCPUs (AMD EPYC).", "Together these used 8.3 vCPU-hours.", "Its runs, timed or not, include those on the perfect crystal, but not any shared ones behind its element's energy."]}}